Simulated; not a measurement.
{"formula": "CrGeOS", "space_group": "R3m", "property": "magnetocrystalline anisotropy and orbital moments", "method": {"name": "r²SCAN with spin–orbit coupling, in the projected form, by second variation, summed by tetrahedra, without the spins' canting", "program": "dft", "known_error": "On 20 ferromagnetic metals in our tests, given their measured structures and orders, it had the measured easy direction for 16 and the anisotropy constant within a factor of two for 10, but another order can reverse its sign. r²SCAN has no unique form for spins that can tilt. On 60 random magnets with small cells, in the DFT code but with smearing, older PAW data and coarser k-meshes, the spin–orbit part in its multicollinear form, which we trust less, differed from the projected form's by a median of 21%, and had the other sign for 6."}, "notes": ["These values belong to the calculated collinear order, which may well not be the real one, and another order would have others.", "The anisotropy is for 0 K, and includes the dipolar energy. We haven't tested the orbital moments against measurements.", "The remaining notes are on the crystal's structure and ground state.", "Without a U, r²SCAN+rVV10 can turn an insulating sulfide or selenide with moments into a metal, as r²SCAN did GaV₄S₈ in our tests, though most such metals had no gap in HSE06 either.", "r²SCAN+rVV10 can give a metal moments that are too large, or that the real one lacks, and can choose the wrong order."], "caution": "The crystal's structure or ground state is in some doubt; see the notes after the results.", "values": {"anisotropy_constant_MJ_per_m3": 0.18, "anisotropy_energy_meV_per_magnetic_atom": 0.067, "easy_axis": "[1 0.50 −0.01]", "hard_axis": "[213]", "direction_is_clear_of_the_k_point_error": true, "orbital_moments_μB": {"spins along [1 0.50 −0.01]": {"Cr": -0.023}, "spins along b": {"Cr": -0.023}}}, "structure": {"cell": {"a": 3.013, "c": 22.995}, "sites": [["Cr", "3a", 0, 0, 0], ["Ge", "3a", 0, 0, 0.4673], ["O", "3a", 0, 0, 0.3862], ["S", "3a", 0, 0, 0.2685]], "relaxed_in": "r²SCAN+rVV10", "starting_structure": "a calculated one from the Alexandria database"}, "ground_state": {"method": "r²SCAN+rVV10", "program": "dft", "energy_above_hull_meV_per_atom": 426, "magnetic_order": "antiferromagnetic"}, "notes_on_the_results": {"notes": ["In the calculated order, spins are opposed in 2/3 of the Cr–Cr pairs at 3.01 Å. The real crystal's pattern can be another.", "Spin–orbit coupling is added to the collinear state by second variation. In r²SCAN the spin moments within atomic spheres are Cr ±2.28, S ±0.06 μB.", "The easiest direction is [1 0.50 −0.01]. Spins along b cost 0.067 meV per magnetic atom more, and along [213], the hardest, 0.277. The barrier between the first two is K = 0.179 MJ/m³, to within about 0.006 from the k-points and how they are summed. The order has less symmetry than the crystal, and this is for the domain whose spins are reversed by the shortest step along [110] and kept by that along b.", "In meV per magnetic atom, the energy along b less that along [1 0.50 −0.01] is made of +0.0312 from spin–orbit coupling in second variation with smearing, +0.0024 from removing the smearing and +0.0338 from the dipolar fields between the atoms (without a sample's shape). Half the change in each element's spin–orbit energy is Cr +0.0247, Ge +0.0044, O −0.0015, S +0.0034. That splits what two elements cause together equally between them, and would add up to the first part if second order were exact.", "Orbital moments are means over a site's atoms, projected on orthogonalised (Löwdin) atomic orbitals, in second variation, and positive where parallel to the atom's spin.", "The dipolar part is summed over the spin density of the run without spin–orbit coupling. It leaves out each atom's field on itself, taking an atom to be all the points that lie nearest to it. With touching spheres as the atoms, it would be +0.0349 meV per magnetic atom, in place of +0.0338.", "In its projected form, r²SCAN sees the spin density only along the direction that is being tested, so a tilt of the spins away from that direction has no exchange field. Symmetry lets the spins cant when they lie along some of these directions. The projected form leaves out the energy of that canting, which can exceed the whole anisotropy, and reverse its sign.", "The finest k-mesh has 1,512 points. The directions' energies are summed on it by tetrahedra, which have no smearing but converge more slowly with the k-mesh. The density, the spin and orbital moments and the elements' shares have a Gaussian smearing of 0.1 eV. The PAW data and the cutoff, of 594 eV, are the defaults of the DFT code.", "The remaining notes are on the crystal's structure and ground state.", "Another structure of this formula, one from Alexandria in space group Cm, lies 40 meV per atom below the crystal.", "A non-collinear magnetic order, of which none was calculated, is likely to be lower.", "In its magnetic order, a distortion strains the crystal by up to 1.5% and shifts atoms by up to 0.05 Å, which is averaged out in the structure that is given."]}, "run_times": {"this_property": ["r²SCAN single point (16 atoms, 189 k-points, spin-polarised): 44 s on 8 vCPUs (Intel Xeon).", "NumPy and SciPy, dipolar sum over the spin density: 6 s on 8 vCPUs (Intel Xeon).", "r²SCAN single point with force-theorem magnetic anisotropy, continued from the converged state (16 atoms, 189 k-points, 1,512-point k-mesh for the non-self-consistent bands, spin-polarised): 8.9 min on 8 vCPUs (Intel Xeon).", "Together these used 78 vCPU-minutes."]}}